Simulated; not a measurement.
{"formula": "Ba3Sc2H2O5", "space_group": "I4/mmm", "property": "phonon spectrum", "method": {"name": "harmonic phonons by finite displacements in r²SCAN", "program": "The DFT code for the forces and phonopy 4.13 for the interpolation, with our own scripts for the force constants and sums", "known_error": "In our tests of r²SCAN on insulators without moments, the highest optical frequency at Γ, without any longitudinal shift, was typically 1.3% from the measured one (91 crystals) and the entropy at 298 K 1.2% (62), with nine in ten within about 6 and 4%, but one soft polar mode was 30% too low."}, "notes": ["The force constants are from frozen waves at 10 distinct wavevectors, on a superlattice that is at least 11 Å across.", "The LO–TO splitting is from Born charges and ε∞ found by perturbation theory with r²SCAN.", "The optical frequencies at Γ are without the shift of the longitudinal modes.", "The sums over the modes are given whether or not the crystal survives to each temperature, and leave out anharmonicity and thermal expansion.", "An instability between the calculated wavevectors could be missed, as could a weak one to a uniform strain.", "The Debye temperature is that of a Debye spectrum with the same mean frequency, and can lie far from the usual one, which rests on the sound waves.", "The dispersion's lines are in the reciprocal axes of the conventional cell, and run from Γ up to the wave that doubles the primitive cell. At ζ = 0 the longitudinal modes have their shift for that direction.", "Wavevectors q are in the reciprocal axes of the conventional cell.", "The remaining notes are on the crystal's structure and ground state.", "The gap in r²SCAN is typically 20 to 30% too narrow, by our tests."], "structure": {"cell": {"a": 4.161, "c": 22.528}, "sites": [["Ba", "2a", 0, 0, 0], ["Ba", "4e", 0, 0, 0.1728], ["Sc", "4e", 0, 0, 0.4113], ["O", "2b", 0, 0, 0.5], ["O", "8g", 0, 0.5, 0.0997], ["H", "4e", 0, 0, 0.3022]], "relaxed_in": "r²SCAN", "starting_structure": "a calculated one, made by putting other elements into a structure from the Materials Project or the Crystallography Open Database and relaxing it with the learned potential PET-OMat"}, "values": {"has_imaginary_modes": false, "highest_frequency_cm-1": 875, "optical_frequencies_at_gamma_cm-1": [63, 63, 76, 76, 113, 115, 160, 160, 172, 185, 185, 229, 243, 245, 245, 269, 299, 299, 300, 300, 327, 456, 456, 457, 457, 488, 586, 586, 615, 619, 619, 773, 829], "highest_longitudinal_frequency_at_gamma_cm-1": 875, "frequencies_at_zone_boundary_cm-1": {"q = (0, 0, 1)": [25, 25, 47, 56, 56, 77, 77, 90, 131, 160, 160, 180, 186, 186, 229, 243, 244, 244, 269, 298, 298, 300, 300, 444, 453, 453, 459, 459, 488, 586, 586, 619, 619, 732, 785, 874], "q = (1/2, 0, 1/2)": [70, 73, 89, 92, 93, 94, 100, 106, 128, 156, 179, 180, 218, 231, 239, 274, 278, 282, 288, 316, 320, 324, 365, 405, 431, 434, 453, 524, 579, 617, 623, 623, 699, 728, 786, 796], "q = (1/2, 1/2, 0)": [72, 77, 77, 104, 104, 108, 111, 117, 122, 130, 136, 173, 179, 214, 243, 249, 291, 296, 338, 360, 361, 383, 384, 431, 445, 451, 454, 546, 597, 597, 621, 636, 668, 668, 747, 772]}, "dispersion_cm-1": {"(ζ, 0, 0)": {"ζ = 0": [0, 0, 0, 63, 63, 76, 81, 113, 115, 160, 172, 183, 185, 185, 229, 243, 245, 245, 269, 299, 299, 300, 327, 373, 456, 457, 457, 488, 528, 586, 615, 619, 619, 738, 773, 829], "ζ = 1/2": [70, 73, 89, 92, 93, 96, 96, 108, 128, 156, 179, 180, 218, 231, 238, 274, 278, 281, 288, 316, 320, 324, 365, 405, 431, 434, 453, 524, 579, 617, 623, 623, 700, 727, 787, 795], "ζ = 1": [25, 25, 47, 56, 56, 77, 77, 90, 131, 160, 160, 180, 186, 186, 229, 243, 244, 244, 269, 298, 298, 300, 300, 444, 453, 453, 459, 459, 488, 586, 586, 619, 619, 732, 785, 874]}, "(ζ, ζ, 0)": {"ζ = 0": [0, 0, 0, 63, 63, 76, 81, 113, 115, 160, 172, 183, 185, 185, 229, 243, 245, 245, 269, 299, 299, 300, 327, 373, 456, 457, 457, 488, 528, 586, 615, 619, 619, 738, 773, 829], "ζ = 1/4": [65, 67, 85, 90, 92, 93, 95, 103, 116, 153, 175, 187, 215, 222, 238, 256, 272, 282, 288, 318, 319, 340, 387, 392, 426, 452, 453, 519, 592, 603, 607, 645, 669, 714, 769, 798], "ζ = 1/2": [72, 77, 77, 104, 104, 108, 111, 117, 122, 130, 136, 173, 179, 214, 243, 249, 291, 296, 338, 360, 361, 383, 384, 431, 445, 451, 454, 546, 597, 597, 621, 636, 668, 668, 747, 772]}, "(0, 0, ζ)": {"ζ = 0": [0, 0, 0, 63, 63, 76, 76, 113, 126, 160, 160, 177, 185, 185, 229, 243, 245, 245, 269, 299, 299, 300, 300, 443, 456, 456, 457, 457, 488, 586, 586, 619, 619, 745, 773, 875], "ζ = 1/2": [16, 16, 30, 60, 60, 76, 76, 102, 130, 160, 160, 179, 185, 185, 229, 243, 245, 245, 269, 299, 299, 300, 300, 444, 454, 454, 458, 458, 488, 586, 586, 619, 619, 738, 780, 874], "ζ = 1": [25, 25, 47, 56, 56, 77, 77, 90, 131, 160, 160, 180, 186, 186, 229, 243, 244, 244, 269, 298, 298, 300, 300, 444, 453, 453, 459, 459, 488, 586, 586, 619, 619, 732, 785, 874]}}, "density_of_states": {"bin_width_cm-1": 50, "percent_of_modes": [1, 17, 9, 8, 9, 8, 8, 5, 7, 4, 2, 4, 7, 3, 2, 5, 1, 0]}, "mean_frequency_cm-1": 335, "mean_frequency_by_element_cm-1": {"Ba": 102, "Sc": 298, "O": 358, "H": 664}, "debye_temperature_of_the_mean_frequency_K": 643, "widest_gap_cm-1": 0, "zero_point_energy_meV_per_atom": 62.3, "vibrational_free_energy_meV_per_atom": {"50 K": 62, "100 K": 60, "200 K": 48, "298 K": 28, "600 K": -68, "1000 K": -252}, "vibrational_entropy_J_per_K_mol_atoms": {"50 K": 2.2, "100 K": 6.8, "200 K": 15.5, "298 K": 22.6, "600 K": 37.7, "1000 K": 49.9}, "isochoric_heat_capacity_J_per_K_mol_atoms": {"50 K": 4.3, "100 K": 9.3, "200 K": 15.9, "298 K": 19.5, "600 K": 23.2, "1000 K": 24.3}, "isochoric_specific_heat_at_298_K_J_per_g_K": 0.4, "mean_on_site_force_constant_N_per_m": {"Ba": 105, "Sc": 272, "O": 147, "H": 27}, "rms_displacement_along_one_axis_at_298_K_Å": {"Ba": 0.087, "Sc": 0.07, "O": 0.096, "H": 0.179}, "rms_displacement_along_one_axis_at_0_K_Å": {"Ba": 0.037, "Sc": 0.04, "O": 0.062, "H": 0.162}, "rms_displacement_by_axis_at_298_K_Å": {"Ba": {"c": 0.089, "perpendicular to c": 0.086}, "Sc": {"c": 0.077, "perpendicular to c": 0.066}, "O": {"c": 0.109, "perpendicular to c": 0.089}, "H": {"c": 0.17, "perpendicular to c": 0.183}}}, "ground_state": {"method": "r²SCAN", "program": "dft", "energy_above_hull_meV_per_atom": 0, "magnetic_order": "none"}, "notes_on_the_results": {"notes": ["The zone's boundary is listed only where a wave doubles the cell. The softest mode there has 71% of its kinetic energy on Ba, 16% on Sc and 14% on O, and moves the atoms mostly perpendicular to c. Ba moves furthest.", "The spectrum has no gap wider than 6 cm⁻¹."]}, "run_times": {"this_property": ["r²SCAN single point, 13 runs (12 atoms, 128 k-points): 7 to 17 s each on 4 vCPUs (AMD EPYC), summing to 3.5 min.", "r²SCAN single point, 62 runs: from 9 s (24 atoms, 64 k-points) to 71 s (48 atoms, 32 k-points) on 16 vCPUs, summing to 29 min.", "r²SCAN DFPT permittivity and Born charges with their ground state (12 atoms, 49 k-points, further k-points of its own for the field's response): 13 s on 4 vCPUs (AMD EPYC).", "phonopy, phonon spectrum and thermal properties from given force constants (12 atoms): 6 s on 4 vCPUs (Intel Xeon).", "phonopy, phonon density of states from given force constants (12 atoms): 4 s on 4 vCPUs (Intel Xeon).", "phonopy, phonon dispersion from given force constants (12 atoms): 2 s on 4 vCPUs (Intel Xeon).", "Together these used 8.0 vCPU-hours."]}}